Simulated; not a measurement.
{"formula": "EuLu2Se3", "space_group": "P-3m1", "property": "magnetic ground state among collinear orders", "method": {"name": "r²SCAN", "program": "dft", "known_error": "On compounds whose moments are Eu's in our tests, it told rightly whether a magnet has a net moment or is an antiferromagnet in 40 of 65, gave a net moment to 25 of the 51 antiferromagnets, and gave moments to all 6 that have no magnetic order. Its competing phases and elements may have used any of our builds. Put on one zero, their energies agreed within 0.13 meV per atom in nine of ten, but about one magnetic run in fifty ended in another state."}, "notes": ["The moments are spins alone, and a site's is that within a sphere whose radius is about 0.4 of its atom's shortest bond.", "r²SCAN puts Eu's filled 4f levels too high, which narrows the gap of a compound of divalent Eu or closes it, and its volume can be 5% too small.", "r²SCAN can choose the wrong magnetic order in a metal."], "caution": "Some of these results are doubtful; see the notes after them.", "structure": {"cell": {"a": 4.054, "c": 10.063}, "sites": [["Eu", "1a", 0, 0, 0], ["Lu", "2d", "1/3", "2/3", 0.3443], ["Se", "1b", 0, 0, 0.5], ["Se", "2d", "1/3", "2/3", 0.8128]], "relaxed_in": "r²SCAN", "starting_structure": "a calculated one from the Open Quantum Materials Database"}, "values": {"magnetic_order": "antiferromagnetic", "kind_of_order_is_decided_in_this_method": false, "net_moment_μB_per_formula_unit": 0.0, "site_moments_μB": {"Eu": [6.86, -6.86]}, "list_of_orders": [{"order": "parallel spins", "energy_meV_per_magnetic_atom": 0}, {"order": "the ground state's order (spins opposed in none of the Eu–Eu pairs at 4.07 Å, none at 7.05 Å and all at 9.98 Å)", "energy_meV_per_magnetic_atom": 1.4}, {"order": "spins opposed in 2/3 of the Eu–Eu pairs at 4.07 Å, 1/3 at 7.05 Å and all at 9.98 Å", "energy_meV_per_magnetic_atom": 10.8}, {"order": "spins opposed in 2/3 of the Eu–Eu pairs at 4.07 Å, 2/3 at 7.05 Å and none at 9.98 Å", "energy_meV_per_magnetic_atom": 11.9}]}, "ground_state": {"method": "r²SCAN", "program": "dft", "energy_above_hull_meV_per_atom": 18}, "notes_on_the_results": {"notes": ["By their coarse meshes of k-points, the list's energies can be several meV off.", "The magnetic order is undecided, since the lowest states are too close to rank with confidence. One of them has a net moment of 7.1 μB per formula unit, and the values are for another. Spins are parallel out to 8.11 Å, and opposed in all of the Eu–Eu pairs at 10.06 Å and in none at 10.73 Å. The spins form alternating (001) layers, 10.1 Å apart.", "This is the lowest state found from six collinear starts. The list's distances and energies, per Eu, are from rougher runs with fewer k-points, on the structure relaxed from parallel spins. With the two compared states relaxed and with the full k-points, this state lies 1.0 meV per Eu below parallel spins. The list leaves out further states, from +12.7 up."]}}